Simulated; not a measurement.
{"formula": "ZnAl2Te4", "space_group": "I-4", "property": "vacancy", "of": {"defect": "Zn vacancy", "charge": 0}, "method": {"name": "r²SCAN+rVV10 supercell, relaxed in a fixed cell", "program": "dft", "known_error": "In 25 pure metals the vacancy's energy was 0.3 eV from the measured one on average and up to 1.1 eV off, and five vacancies other than O's in compounds with a gap were 0.2 to 1.1 eV too low; no alloy or metallic compound was checked, and of magnetic compounds only two oxides, whose O vacancies were 0.3 and 0.9 eV too high."}, "notes": ["It is in a supercell of 63 atoms that repeats every 11.8 Å.", "In the compound the chemical potential of Zn is at most its element's, and wherever it is lower, the vacancy costs less by as much.", "Only the neutral defect was calculated, though in a crystal with a gap a charged one may cost less.", "The values leave out spin–orbit coupling.", "The remaining notes are on the crystal's structure and ground state.", "The gap in r²SCAN+rVV10 is typically 20 to 30% too narrow, by our tests.", "With spin–orbit coupling a gap in r²SCAN+rVV10 is usually too narrow, so it needn't be nearer the real one than the gap without."], "structure": {"cell": {"a": 6, "c": 11.829}, "sites": [["Zn", "2a", 0, 0, 0], ["Al", "2b", 0, 0, 0.5], ["Al", "2c", 0, 0.5, 0.25], ["Te", "8g", 0.2349, 0.2617, 0.6328]], "relaxed_in": "r²SCAN+rVV10", "starting_structure": "a calculated one from the Materials Project"}, "values": {"formation_energy_with_its_atom_put_in_its_element_eV": 2.62, "the_same_with_no_atom_moved_eV": 2.76, "element_as": "hcp Zn (space group P6_3/mmc)", "change_of_net_moment_muB": 1.8}, "ground_state": {"method": "r²SCAN+rVV10", "program": "dft", "energy_above_hull_meV_per_atom": 0, "magnetic_order": "none"}, "notes_on_the_results": {"notes": ["Relaxing moves the nearest atoms: 4 Te by 0.16 Å inwards.", "The crystal's gap in r²SCAN+rVV10 is 2.05 eV, and the vacancy leaves 2.0 empty states about 0.2 eV above the valence band.", "A learned potential (PET-OMat) gave DFT its first guess, and found no other low minimum by pushing the atoms around this vacancy. Two further starting structures for DFT had a new bond between two of the vacancy's anions. Those gave no clearly lower form."]}, "run_times": {"this_property": ["The learned potential PET-OMat, relaxations of a supercell with a vacancy (62 atoms, 1 defect position): 24 s on 16 vCPUs (Intel Xeon).", "r²SCAN+rVV10 relaxation in a fixed cell, 7 runs (4 k-points): from 27 s (63 atoms, 4 steps) to 80 s (62 atoms, spin-polarised, 4 steps) on 16 vCPUs (Intel Xeon), summing to 6.3 min.", "r²SCAN+rVV10 single point, 14 runs (62 atoms, spin-polarised): from 21 s to 84 s (both of those: 4 k-points) on 16 vCPUs, summing to 13 min.", "r²SCAN+rVV10 single point, 2 runs (7 atoms): 7 s (36 k-points) and 13 s (243 k-points) on 4 vCPUs (AMD EPYC).", "Together these used 5.2 vCPU-hours.", "Its runs, timed or not, include those on the perfect crystal, but not any shared ones behind its element's energy."]}}